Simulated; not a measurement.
{"formula": "CuAlS1.5Se0.5", "space_group": "I-42d", "property": "random alloy", "of": {"alloy": "CuAl(S1-xSex)2", "x": 0.25}, "method": {"name": "r²SCAN on a special quasirandom cell of 112 atoms, at 0 K and without the entropy of mixing; the gap is HSE06's without spin–orbit coupling, self-consistent on one k-point, plus what a dense mesh adds in the end members, and with degenerate band edges averaged", "program": "The DFT code, and icet 4.0 for the arrangement", "known_error": "In our tests on 14 alloys of tetrahedral semiconductors, the gap (with spin–orbit coupling, where that was calculated) was on average 0.2 eV narrower than the measured one (mostly at low temperature); outside the nitrides the bowing was on average 0.1 eV off, and usually too small; and six alloys' interaction parameters lay on average 0.03 eV from those fitted to phase diagrams, usually above."}, "notes": ["The distances are means over each shared site's 4 nearest atoms.", "The formation energy is relative to fcc Cu, fcc Al, orthorhombic S₈ and trigonal Se.", "Our list of phases has no other structure of this formula, so none was compared.", "Coordinates of k are in the reciprocal axes of the conventional cell."], "structure": {"cell": {"a": 5.368, "c": 10.616}, "sites": [["Cu", "4a", 0, 0, 0], ["Al", "4b", 0, 0, 0.5], [{"S": 0.75, "Se": 0.25}, "8d", 0.2557, 0.25, 0.125]], "relaxed_in": "r²SCAN", "starting_structure": "one between the relaxed CuAlS2 and CuAlSe2, both begun in the structure of CuAlS2, which is a measured one from the Crystallography Open Database"}, "values": {"band_gap_eV": 2.9, "band_gap_with_spin_orbit_eV": 2.89, "gap_type": "direct", "valence_top_at": "Γ", "conduction_bottom_at": "Γ", "gaps_to_the_conduction_edge_at_other_points_eV": {"zone-boundary point k = (0, 0, 1)": 3.14}, "bowing_at_this_x_eV": 0.23, "end_members_gaps_in_this_structure_eV": {"CuAlS2": 3.16, "CuAlSe2": 2.28}, "mixing_energy_meV_per_atom": 6.3, "interaction_parameter_eV_per_shared_site": 0.067, "formation_energy_eV_per_atom": -0.91, "density_g_per_cm3": 3.87, "volume_Å3_per_atom": 19.12, "volume_above_vegards_law_percent": -0.1, "mean_nearest_neighbour_distances_Å": {"Cu–S": 2.31, "Cu–Se": 2.43, "Al–S": 2.27, "Al–Se": 2.38}}, "ground_state": {"method": "r²SCAN", "program": "dft", "energy_above_hull_meV_per_atom": 6}, "notes_on_the_results": {"notes": ["The structure is the supercell's average, in CuAlS2's symmetry, and the atoms lie up to 0.20 Å from its sites. A learned potential took the relaxation's first steps, and DFT finished it."]}, "run_times": {"this_property": ["r²SCAN single point, 6 runs (8 atoms): from 9 s (75 k-points, spin-polarised) to 15 s (112 k-points) on 4 vCPUs (AMD EPYC), summing to 65 s.", "r²SCAN relaxation, 2 runs (8 atoms, 75 k-points, 4 steps): 9 to 10 s each on 4 vCPUs (AMD EPYC).", "r²SCAN relaxation (112 atoms, 2×2×2 k-mesh, 4 steps): 1.8 min on 16 vCPUs (AMD EPYC).", "r²SCAN single point with band energies, 6 runs (8 atoms): from 5 s (14 k-points, bands at 2 k-points) to 11 s (75 k-points, bands at 38 k-points) on 4 vCPUs (AMD EPYC), summing to 49 s.", "r²SCAN single point with band energies (112 atoms, 1 k-point, bands at 2 k-points): 25 s on 16 vCPUs (AMD EPYC).", "The learned potential PET-MAD, first guess at the structure, which DFT may not use (8 atoms): 13 s on 4 vCPUs (AMD EPYC).", "The learned potential PET-MAD, relaxations of the shaken end members, with the choice of their supercell (112 atoms): 81 s on 4 vCPUs (AMD EPYC).", "HSE06 single point with band energies, 4 runs (8 atoms, bands at 2 k-points): from 13 s (75 k-points) to 34 s (5×5×5 k-mesh) on 16 vCPUs (AMD EPYC), summing to 79 s.", "icet and the learned potential PET-MAD, search for a special quasirandom structure, and its relaxation to start DFT from (112 atoms): 34 s on 4 vCPUs (Intel Xeon).", "r²SCAN+SOC single point with band energies, 2 runs (8 atoms, 14 k-points, bands at 2 k-points): 12 to 18 s each on 4 vCPUs (AMD EPYC).", "HSE06 single point with unfolded bands (112 atoms, 1 k-point, bands at 2 k-points): 19 min on 32 vCPUs (AMD EPYC).", "Together these used 11 vCPU-hours.", "Its runs, timed or not, include those on its pure end members."]}}